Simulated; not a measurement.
{"step": "CH2C(CH2)CO* → CH2CCH2* + CO*", "face": "Ru(10-11)", "about": "Part of a network of reactions for the thermal atomic layer deposition of Ru on itself. The slab was cut from the crystal at rev-vdW-DF2's lattice (a = 2.711, c = 4.276 Å), and is 6.5 Å thick, with its lowest 50% of atoms held. In rev-vdW-DF2 its surface energy is 10% above that of the lowest face that was tried, (0001). In rev-vdW-DF2's tests of this slab with Cl, CO and an adatom, a finer k-mesh than the energies' moved an energy of adsorption by up to 0.02 eV (1.0%), a wider cell (where the site was the same) by 0.008 eV (0.4%), and more held layers by 0.09 eV (4.8%), where the percentages are of those energies' mean size.", "method": "Plane-wave PAW DFT in our DFT code. rev-vdW-DF2 made the structures and vibrations, from starts that learned potentials proposed, and r²SCAN+rVV10, optB88-vdW and RPBE are single points on those structures. optB88-vdW is close kin to rev-vdW-DF2, so their agreement shows little, and RPBE has no dispersion, so it binds large fragments too weakly. A star marks what is adsorbed. Each fragment is alone in its cell on a clean face, where a film that grows is crowded and rough. Energies are electronic, with no zero-point energy unless they say so. The slab is Ru56, with its lowest 28 atoms held, in a cell of 0.93 nm² by 22.5 Å, with a dipole correction. Its k-mesh is 2×2 shifted for structures and 3×3 for energies, which are extrapolated from a Gaussian smearing of 0.2 eV. Each energy had a search for lower electronic states. rev-vdW-DF2's also tested for a magnet, and the other methods have spin only where it found one. Wavenumbers are with the slab held still, so by the reduced mass the stretch of a bond to one of its atoms is too low, by up to about half where that atom is much the lighter. Reactants and products are each at their lowest found, and apart, from runs that aren't among those timed here. Atoms count as bonded within 1.22 times the sum of their covalent radii plus 0.1 Å, and hollows of different stacking aren't told apart.", "search": "The learned potential PET-MAD began 18 scans and 40 guesses with the bonds half made, and refined the lowest, which it also tried at 24 other places. Another learned potential climbed from 32 copies of the lowest tops. DFT tried 4 of the lowest paths, and a lower one may exist. Moves between sites and conformers are taken to be faster than the step. One calculator jumped between all these structures, which is the likely cause of any warning on its trajectory's energy.", "known_errors": ["Against 15 barriers of small molecules on Ru, Rh, Ir and NiAl, derived from measurements (three are those of functionals that match molecular beams, one of them RPBE), the mean absolute error was 0.41 eV (46% of the mean size) in rev-vdW-DF2, 0.50 (55%) in r²SCAN+rVV10, 0.35 (39%) in optB88-vdW and 0.16 (18%) in RPBE. On average rev-vdW-DF2 put the 7 from the gas 0.56 eV (77%) too low, the 5 splittings on the surface 0.29 eV (31%) too low and the 3 recombinations 0.28 eV (22%) too high. In rev-vdW-DF2, 29 differences between them of over 0.2 eV (0.87 on average) were 58% off, and 86% had the right sign. So rev-vdW-DF2 missed our pass mark (0.2 eV and 25%, with differences under 50% off and 85% right in sign). RPBE met it. Trends between faces are barely tested. No measured case had a halogen, a precursor or a large ligand, or was on Mo or a silicide.", "A random 162 steps were searched again on PET-MAD alone, about three times as hard and from another seed. In rev-vdW-DF2 its top was over 0.1 eV lower (about 14% of a typical barrier) in 24, and that much higher in 11. Only 10 of the lower ones were converged saddles that lead to the products, and those were at most 0.5 eV lower.", "As a test of the program alone, VASP made r²SCAN+rVV10 single points on the same structures for 1099 steps of smaller fragments without spin. Its barriers differed from our DFT code's by a mean 0.004 eV (0.6% of their mean size), and by at most 0.03."], "outcome": "The top is a saddle that was converged on DFT's forces, with a negative curvature along its mode. DFT relaxations from its two sides gave the structures before and after it. Those could stop at 0.05 eV/Å, so either may be a shelf and no true minimum.", "top_above_the_reactants_eV": {"rev-vdW-DF2": 0.54, "r²SCAN+rVV10": 0.6, "optB88-vdW": 0.53, "RPBE": 0.27, "range": "0.33 eV, 68% of their mean size (0.07 eV without RPBE)"}, "reaction_energy_eV": {"rev-vdW-DF2": -0.64, "r²SCAN+rVV10": -0.66, "optB88-vdW": -0.55, "RPBE": -0.79, "range": "0.24 eV, 36% of their mean size (0.11 eV without RPBE)", "signs": "agree"}, "rates": {"about": "By transition-state theory, at kT/h over the highest in free energy of the top and the two sides, with no tunnelling, diffusion or count of equivalent paths. Where two fragments meet, a constant is per site, and is to be multiplied by both coverages. The adsorbate's atoms vibrate harmonically on a rigid slab, with imaginary modes and those under 50 cm⁻¹ raised to that, which understates the entropy of what is loosely bound.", "°C": [200, 300, 400], "forward": {"rev-vdW-DF2_zero_point_change_to_the_top_eV": -0.07, "rev-vdW-DF2_prefactor_over_the_top_at_300_°C_per_s": "5.4e+13", "log10_rate_constant_per_s": {"rev-vdW-DF2": [8.6, 9.6, 10.2], "r²SCAN+rVV10": [8.0, 9.1, 9.8], "optB88-vdW": [8.7, 9.7, 10.3], "RPBE": [11.4, 11.9, 12.3], "range": [3.4, 2.8, 2.5], "range_without_RPBE": [0.7, 0.6, 0.5]}}, "backward": {"rev-vdW-DF2_zero_point_change_to_the_top_eV": 0.07, "rev-vdW-DF2_prefactor_over_the_top_at_300_°C_per_s": "5.7e+12", "log10_rate_constant_per_s": {"rev-vdW-DF2": [-0.5, 1.8, 3.4], "r²SCAN+rVV10": [-1.4, 1.1, 2.8], "optB88-vdW": [0.6, 2.7, 4.2], "RPBE": [0.7, 2.8, 4.3], "range": [2.1, 1.7, 1.5], "range_without_RPBE": [2.0, 1.6, 1.4]}}}, "in_rev-vdW-DF2": {"apart": {"CH2C(CH2)CO*": "C to 1 Ru (×2); C to 2 Ru (×2); O to 2 Ru", "CH2CCH2*": "C to 2 Ru (×3); H to 1 Ru", "CO*": "C to 4 Ru"}, "along_the_path": {"before": {"eV_against_the_top_on_the_structures_mesh": -0.53, "parting_C4–C8_Å": 1.46, "bonded": "C to 1 Ru (×3); C to 2 Ru; O to 2 Ru"}, "top": {"eV_against_the_top_on_the_structures_mesh": 0.0, "parting_C4–C8_Å": 1.72, "bonded": "C to 2 Ru (×2); C to 1 Ru (×2)"}, "after": {"eV_against_the_top_on_the_structures_mesh": -0.94, "parting_C4–C8_Å": 3.05, "bonded": "C to 2 Ru; C to 3 Ru; C to 1 Ru; C to 4 Ru"}}, "at_the_top": {"bonds_to_the_slab_Å": {"C1–Ru(s)": [2.17, 2.4], "C4–Ru(s)": [2.25, 2.27], "C5–Ru(s)": [2.15], "C8–Ru(s)": [1.92]}, "own_bonds_Å": {"C1–H2": 1.14, "C1–H3": 1.1, "C1–C4": 1.45, "C4–C5": 1.46, "C5–H6": 1.1, "C5–H7": 1.1, "C4–C8": 1.72, "C8–O9": 1.2}, "bader_charge_e": -0.72, "bader_charges_e": {"C1": -0.21, "H2": 0.01, "H3": 0.06, "C4": -0.19, "C5": -0.15, "H6": 0.04, "H7": 0.03, "C8": 0.76, "O9": -1.08}, "work_function_eV": {"clean": 5.2, "with_it": 5.0}, "d_band_centre_of_the_bonded_atoms_when_clean_eV": -1.38, "largest_move_of_a_slab_atom_Å": 0.12, "wavenumbers_cm-1": "292i 64 134 153 238 283 372 395 409 412 482 577 596 661 883 910 949 1023 1082 1225 1344 1383 1717 2497 2939 3011 3030", "structure_Å": "C1 0.00 0.00 1.69; H2 -1.07 -0.35 1.88; H3 0.25 0.82 2.38; C4 0.96 -1.08 1.57; C5 2.35 -1.03 2.03; H6 2.70 -1.94 2.55; H7 2.62 -0.11 2.57; C8 0.23 -2.63 1.61; O9 -0.21 -3.09 2.63; Ru(s) 0.93 0.25 -0.25; Ru(s) -1.74 0.21 0.05; Ru(s) 0.94 -2.53 -0.17; Ru(s) 3.22 -1.14 0.08"}}, "run_times": ["a search for a fragment's poses with the learned potential PET-MAD (65 atoms): 318 s on 16 vCPUs (AMD EPYC).", "a search for a step's saddles with the learned potential PET-MAD (65 atoms): 1,050 s on 16 vCPUs (AMD EPYC).", "rev-vdW-DF2 search for a saddle and its ends in our DFT code, with the learned potential PET-MAD choosing the steps, 2 runs (65 atoms): 359 to 1,524 s each on 16 vCPUs (AMD EPYC, Intel Xeon).", "rev-vdW-DF2 relaxation of a slab in our DFT code (56 atoms): 27 s on 16 vCPUs (AMD EPYC).", "rev-vdW-DF2 single point on a slab in our DFT code, with a search for lower electronic states, 3 runs (56 to 65 atoms): 19 to 430 s each on 16 vCPUs (AMD EPYC, Intel Xeon).", "r²SCAN+rVV10 single point on a slab in our DFT code, with a search for lower electronic states, 2 runs (56 to 65 atoms): 107 to 134 s each on 16 vCPUs (AMD EPYC).", "optB88-vdW single point on a slab in our DFT code, with a search for lower electronic states, 2 runs (56 to 65 atoms): 35 to 45 s each on 16 vCPUs (AMD EPYC).", "RPBE single point on a slab in our DFT code, with a search for lower electronic states, 2 runs (56 to 65 atoms): 36 to 65 s each on 16 vCPUs (AMD EPYC, Intel Xeon).", "searches for saddles and their ends with a learned potential, and not DFT (65 atoms): 19 s on one shared H100.", "rev-vdW-DF2 force constants of an adsorbate by finite differences in our DFT code, 2 runs (65 atoms): 822 to 826 s each on 16 vCPUs (Intel Xeon)."]}